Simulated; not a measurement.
{"film": "amorphous In–Zn oxide (In:Zn = 2:1)", "defect": "one added H", "series": "Added H atoms in amorphous In–Zn oxide (In:Zn = 2:1), from site to site", "method": "Plane-wave PAW DFT in our DFT code, at the one k-point (¼, ¼, ¼) and at the film's own fixed lattice. r²SCAN found the structures, with the middle of a smooth cutoff at 330 eV in the searches and then at 540 eV. HSE06, DD-PBE0 and HISS are single points at those structures, at 510 eV. DD-PBE0 has 1/ε∞ = 0.246 of exact exchange, by the film's calculated ε∞, and HISS is a double range-separated hybrid. An even number of electrons was relaxed without spin, and then tested for a lower magnetic state in r²SCAN, but in the hybrids only at saddles with a narrow gap. \"HSE06, relaxed\" is no single point, but has each structure converged again in HSE06. At each charge DFT relaxed starting structures about the site, and for a full shell that stayed there a learned potential proposed more. The lowest form at the site was taken, which needn't be the lowest in the cell. Where hops were searched, it then settled, step by step, into any lower minimum that it reaches with its electrons kept, either over less than 0.2 eV or, if that minimum is no hop away, by a way no higher than its lowest hop. Values are for the settled form unless they say otherwise. H was searched throughout one sphere, of radius 3.5 Å about an O, so its forms lie at different places. At +1 it's a hydroxyl. At −1 it was searched as H⁻ on metal, and separately as a hydroxyl beside two electrons that metals trap within 4.2 Å of the H, and a level takes the lower of those in each method unless it says otherwise. That second search mostly began by drawing two metals together as the O between them made way. It had no learned potential, hops or settling, so how fast its form arises is unknown, and charge 0 wasn't started from it. A formation energy has the Fermi level at the conduction edge, counts O from ½O₂ and H from ½H₂ at rest, and has Kumagai and Oba's correction for a charge's images. A level (q/q′) is the Fermi level at which those charges tie. Levels are counted from the same method's conduction edge in the perfect cell, with its atoms at rest, so a negative one is in the gap and a positive one in the band. That edge is at Γ, from a 2×2×2 mesh. Electrons that spread over more than a quarter of the atoms are the band's, and give no value. Atoms' shares and charges, lengths and harmonic wavenumbers are r²SCAN's. A free energy adds the ideal gas and three modes for each atom that comes or goes, and no other change in the film's vibrations or edges. To see whether the glass itself had relaxed, each full shell's form was undone, with any missing O put back in the best of up to 25 holes. A form one hop away wasn't, and may include such a gain. It's the end of one of the lowest few hops, and others may end lower. In, Ga and Zn count as bonded to O within 2.65, 2.35 and 2.5 Å, and to H within 2.45, 2.2 and 2.25. A bond to O is broken or made if it passes that by 0.15 Å on both sides. Coordinates are in Å from the O, the vacant site, the H or the middle of two H.", "film's_making": "The film is modelled by 8 cubic, periodic and stoichiometric cells of 168 atoms, with no surface and no hydrogen of their own. A learned potential cooled each from a melt, at 30 K/ps from 1,900 to 700 K, at no pressure. Most compositions were cooled more slowly, but those like this one then tend to crystallise. r²SCAN relaxed the cells to zero pressure, though a cube keeps a shear stress of about 1 GPa, and aged them: it put a vacancy (neutral, and +2) or a proton at each O, or a hydride beside each metal atom, relaxed, undid that and relaxed again, and kept any form that was over 0.04 eV lower with no O–O or metal–metal bond. A wider search can still find lower ones. A sputtered or ALD film isn't made so, and its structure may differ.", "known_errors": "At 34 sites r²SCAN's search was repeated with twice the effort and another seed. Of their 60 forms, 49 kept their energy within 0.05 eV. Seven came out lower, by up to 0.4 eV (about 30% of r²SCAN's gap), and four higher, by up to 0.75. Forms in five compositions were relaxed again in cells eight times as large, in r²SCAN at the lower cutoff and with no new search. Some bare vacancies then gave their electrons to the band, and fell by 0.4 to 1.5 eV (30% of r²SCAN's gap or more), so the small cell can hold forms that a film wouldn't. They were all three neutral ones whose filled level lay within 0.3 eV of the conduction edge, three of 13 from there to 0.7, and seven of nine at +1 within 0.6, but none of 13 deeper forms. With electrons kept at the defect, 39 levels moved by 0.05 eV (root mean square; 4% of that gap), and 81 formation energies by 0.06, but 20 others, in which more than five atoms move over 0.5 Å, by 0.18 (15%). At the same structures, 16 r²SCAN levels differed in VASP by 0.04 eV, and 40 formation energies by 0.07 (root mean squares; 3 and 5% of the gap). From each method's conduction edge, 29 levels lay on average 0.57 eV higher in r²SCAN than in the RPA with G₀W₀'s edge, and 0.40 higher in HSE06 (19 and 14% of G₀W₀'s gap). DD-PBE0's and HISS's differed from the RPA's by 2 and 5% of it (root mean squares), though their gaps are 17% wider. Those tests were made before the hydroxyl was searched at −1. With about twice the starts its energy stayed within 0.05 eV at 17 of 24 sites, fell at six, by up to 0.3 eV (about 25% of r²SCAN's gap), and rose at one, by 0.4. A site then also starts from the whole cell's other minima, which lowered about one in eight, by a median of 0.3 eV and up to 1.2. Others may be missed by as much. In cells eight times as large, 20 forms with two electrons trapped beside one H were relaxed again too. Five of the nine whose filled level lay over r²SCAN's conduction edge or within 0.3 eV of it gave them to the band, but none of 11 deeper ones. With their electrons kept, their levels moved by 0.05 eV (root mean square; 3% of r²SCAN's gap). With the hydroxyl, 13 r²SCAN levels differed in VASP by 0.02 eV (2% of the gap), and 11 lay on average 0.57 eV over the RPA's, HSE06's 0.36 over, DD-PBE0's 0.04 under and HISS's 0.06 over (19, 12, 1 and 2% of G₀W₀'s gap). The correction for images puts its whole charge at the H, which by a model of two point charges lowers its level by about 0.02 eV.", "lab_check": "We found no measured thermodynamic level or formation energy of this defect in an amorphous film, so those and their trends with composition are unchecked. r²SCAN and HSE06 make H a shallow donor in crystalline ZnO, In₂O₃ and β-Ga₂O₃, as H or muonium is observed to be, while DD-PBE0 and HISS put its (+1/−1) level 0.3 eV under β-Ga₂O₃'s conduction edge. In dense amorphous InGaZnO₄ each method makes the lowest H⁺ stabler than the lowest H⁻ up to the conduction edge, in all eight cells, and in HSE06 no neutral atom was stable at any of 58 sites, as measured carriers and muons imply. A hydroxyl beside two trapped electrons, which was searched after that check, is stabler than the cell's lowest H⁺ at the edge in one of them in DD-PBE0 and HISS, and in none in r²SCAN or HSE06. With no bar set, H⁻'s filled level there (at the 50 or so sites where it stood out from the valence band) was on average 27% shallower in HSE06 than a measured state that grows with H but may be OH's, and 3 to 6% deeper in HISS and DD-PBE0. Five of hydrogen's harmonic wavenumbers in crystalline ZnO and In₂O₃ were 5.3% from measured ones in r²SCAN (root mean square, with the stretches' anharmonicity taken out), which just misses our bar of 5%. HSE06's gap of amorphous InGaZnO₄ is 21% under measured ones, and DD-PBE0's and HISS's are 8 to 9% over.", "cell": {"atoms": "In48 Zn24 O96", "side_Å": 13.01, "film's_density_g/cm³": 6.48}, "site": "cell 7, site 121, an O that was chosen at random, apart from its cell's others", "cell's_gap_eV": {"r²SCAN": 0.91, "HSE06": 1.94, "DD-PBE0": 2.59, "HISS": 2.83, "HSE06, relaxed": 2.01}, "calculated_static_permittivity_in_the_correction": 14.2, "charges": [{"charge": "+1", "starting_structures": "51, of which 7 went to another place or bonding", "hydrogen_is": "a hydroxyl", "hydrogen": [{"nearest_O_Å": 0.987, "next_O_Å": 1.71, "between_those_O_Å": 2.56, "nearest_O's_metals": "Zn at 1.99 Å (4 O), In at 2.15 Å (5 O), Zn at 2.32 Å (5 O)", "Bader_charge_e": 0.61}], "from_the_chosen_site_Å": 3.29, "film's_change": {"furthest_move": "O by 0.81 Å", "move_over_0.5_Å": "1 O and 1 Zn", "bonds_broken": "1 Zn–O", "bonds_made": "1 In–O and 2 Zn–O"}, "atoms_within_3.5_Å_xyz": "H 0.00 0.00 0.00; O -0.01 0.47 0.87; O 1.06 -0.66 -1.17; Zn 2.15 0.75 0.06; Zn -0.37 -0.99 2.18; In -1.24 2.23 0.82; O -1.78 -1.74 -1.18; Zn -2.81 -0.22 -0.54; In 1.47 -2.52 -0.17; O -0.17 -2.67 1.20; In -0.74 -1.10 -2.82; O -1.20 2.59 -1.29; O 1.90 2.47 -0.95; In 0.52 2.10 -2.47; O -3.05 1.25 0.65", "H's_wavenumbers_cm⁻¹": [3289, 1080, 870], "formation_energy_eV": {"r²SCAN": -1.37, "HSE06": -1.18, "DD-PBE0": -0.9, "HISS": -0.83, "HSE06, relaxed": -1.14}, "of_which_the_images'_correction_in_r²SCAN_eV": 0.08, "to_add_for_a_free_energy_eV": {"for its H, against 0.05 bar of H₂": {"100 °C": 0.44}}}, {"charge": "0", "searched_without": "any start from the hydroxyl beside trapped electrons, which with one electron may be a form too, and the lowest", "starting_structures": "2, of which 1 trapped their charge elsewhere in the film and 1 gave electrons to the conduction band", "no_form": "r²SCAN found none here, and the hybrids weren't tried."}, {"charge": "−1", "searched_as": "H⁻ on metal", "starting_structures": "45, of which 10 gave electrons to the conduction band and 1 went to another place or bonding", "hydrogen_is": "H on metal", "hydrogen": [{"nearest_O_Å": 2.717, "its_metals": "Zn at 1.62 Å (3 O), Zn at 1.67 Å (3 O)", "Bader_charge_e": -0.4}], "from_the_chosen_site_Å": 2.01, "film's_change": {"furthest_move": "Zn by 1.80 Å", "move_over_0.5_Å": "4 Zn, 1 In and 5 O", "bonds_broken": "2 In–O and 5 Zn–O", "bonds_made": "2 In–O and 1 Zn–O"}, "atoms_within_3.5_Å_xyz": "H 0.00 0.00 0.00; Zn 0.34 -1.56 0.31; Zn -0.54 0.01 -1.58; O -0.81 1.93 -1.74; O 0.61 -1.55 2.21; In 1.13 2.46 -0.96; O -2.13 -1.05 -1.78; O 0.58 -1.16 -2.69; O 2.62 1.02 -1.04; O 1.17 2.48 1.26; O 1.84 -2.53 -0.45; O -1.10 -2.98 0.42; In 2.84 -1.01 -1.45; O -1.55 1.08 2.95", "H's_wavenumbers_cm⁻¹": [1567, 1270, 437], "formation_energy_eV": {"r²SCAN": 0.87, "HSE06": 0.69, "DD-PBE0": 0.39, "HISS": 0.06, "HSE06, relaxed": 0.63}, "of_which_the_images'_correction_in_r²SCAN_eV": 0.04}, {"charge": "−1", "searched_as": "a hydroxyl beside two trapped electrons", "starting_structures": "95, of which 72 gave electrons to the conduction band, 3 went to another place or bonding and 5 trapped their charge elsewhere in the film", "hydrogen_is": "a hydroxyl", "hydrogen": [{"nearest_O_Å": 0.976, "next_O_Å": 2.01, "between_those_O_Å": 2.98, "nearest_O's_metals": "Zn at 1.98 Å (5 O), Zn at 2.19 Å (5 O), In at 2.28 Å (4 O)", "Bader_charge_e": 0.6}], "trapped_electrons": {"of_the_highest_filled_level": "In with 4 O has 23% (and gains 0.68 e), Zn with 3 O has 18% (and gains 0.40 e)", "closest_of_those_metals": "In–Zn at 2.56 Å, against 2.81 in the perfect film"}, "from_the_chosen_site_Å": 2.95, "film's_change": {"furthest_move": "O by 2.77 Å", "move_over_0.5_Å": "6 O, 1 In and 3 Zn", "bonds_broken": "3 In–O and 6 Zn–O", "bonds_made": "4 In–O and 4 Zn–O"}, "atoms_within_3.5_Å_xyz": "H 0.00 0.00 0.00; O 0.44 0.81 -0.31; O -0.87 -1.77 0.39; O 1.07 -0.22 2.14; Zn 1.75 1.46 1.01; O -1.96 0.16 -1.70; Zn -0.60 1.50 -2.11; In 2.21 0.10 -1.55; In -2.83 -0.99 -0.13; In -0.32 -1.85 2.35; O 0.51 0.19 -3.02; Zn -1.01 -1.17 -2.93; O -2.91 0.01 1.82; Zn -0.03 0.91 3.37", "H's_wavenumbers_cm⁻¹": [3517, 932, 850], "trapped_electrons'_Kohn–Sham_level_eV": {"r²SCAN": -0.26, "HSE06": -0.83, "DD-PBE0": -1.45, "HISS": -1.37}, "formation_energy_eV": {"r²SCAN": 0.55, "HSE06": 0.29, "DD-PBE0": 0.0, "HISS": -0.24}, "of_which_the_images'_correction_in_r²SCAN_eV": 0.01, "relaxed_at_+1,_in_r²SCAN_at_the_lower_cutoff": {"over_the_form_given_at_+1_eV": 0.14, "film's_furthest_atom_from_its_first_place_Å": 2.35}}], "level_(+1/−1)_from_the_conduction_edge_eV": {"r²SCAN": 0.96, "HSE06": 0.73, "DD-PBE0": 0.45, "HISS": 0.3}, "that_level_with_each_form_at_−1_eV": {"searched as H⁻ on metal": {"r²SCAN": 1.12, "HSE06": 0.93, "DD-PBE0": 0.65, "HISS": 0.45, "HSE06, relaxed": 0.89}, "searched as a hydroxyl beside two trapped electrons": {"r²SCAN": 0.96, "HSE06": 0.73, "DD-PBE0": 0.45, "HISS": 0.3}}, "stable_charge_at_the_conduction_edge,_before_any_hop": {"r²SCAN": "+1", "HSE06": "+1", "DD-PBE0": "+1", "HISS": "+1"}, "those_methods_agree_on_it": true, "notes": ["In the first form at −1, the film doesn't go back once the defect is undone, but in r²SCAN stays 0.23 eV over where it began.", "In the second form at −1, in r²SCAN, the highest filled level lies over the conduction edge or within 0.3 eV of it, so in a larger cell the band may take its electrons.", "In the second form at −1, relaxing in HSE06 led to another structure, with a move of 0.7 Å, so that has no value.", "In the second form at −1, the film doesn't go back once the defect is undone, but in r²SCAN stays 1.02 eV over where it began."], "note_on_the_runs": "A run of rough relaxations has up to four, with the time of all and the steps of the longest.", "run_times": ["rough r²SCAN relaxations of a search, in our DFT code, 53 runs (168 to 169 atoms): 61 to 1,475 s each on 4 vCPUs (AMD EPYC, Intel Xeon).", "relaxations with a learned potential, and not DFT, 2 runs (169 atoms): 7 s each on one shared H100.", "rough r²SCAN relaxations of a search, in our DFT code, 3 runs (168 to 169 atoms): 69 to 180 s each on 8 vCPUs (AMD EPYC).", "r²SCAN relaxation and single point, in our DFT code, 6 runs (168 to 169 atoms): 188 to 393 s each on 8 vCPUs (AMD EPYC, Intel Xeon).", "single points in HSE06, DD-PBE0, HISS, with the search for lower states, in our DFT code, 3 runs (168 to 169 atoms): 43 to 51 s each on one H200.", "HSE06 relaxation and single point, in our DFT code, 2 runs (168 to 169 atoms): 22 to 23 s each on one H200.", "r²SCAN force constants by finite differences, in our DFT code, 3 runs (169 atoms): 230 to 1,539 s each on 8 vCPUs (AMD EPYC, Intel Xeon).", "HSE06 relaxation and single point, in our DFT code (169 atoms): 21 s on one H100.", "the molecule H₂ in each method, in our DFT code (2 atoms): 141 s on 8 vCPUs (AMD EPYC).", "single points in HSE06, DD-PBE0, HISS, with the search for lower states, in our DFT code (169 atoms): 1,112 s on 16 vCPUs (AMD EPYC).", "HSE06 relaxation and single point, in our DFT code (169 atoms): 676 s on 16 vCPUs (AMD EPYC).", "single points in r²SCAN, HSE06, DD-PBE0, HISS, with the search for lower states, in our DFT code (168 atoms): 124 s on one H200.", "single points in HSE06, with the search for lower states, in our DFT code (168 atoms): 36 s on one H200."]}